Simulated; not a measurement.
{"formula": "Pd2MnSn", "space_group": "P4/mmm", "property": "magnetic ground state among collinear orders", "method": {"name": "r²SCAN", "program": "dft", "known_error": "On metals of V to Ni other than oxides and halides in our tests, it told rightly whether a magnet has a net moment or is an antiferromagnet in 82 of 96, made strong magnets' net moments 14% too large on average, and gave moments to 13 of 22 that have no magnetic order. Its competing phases and elements may have used any of our builds. Put on one zero, their energies agreed within 0.13 meV per atom in nine of ten, but about one magnetic run in fifty ended in another state."}, "notes": ["The moments are spins alone, and a site's is that within a sphere whose radius is about 0.4 of its atom's shortest bond.", "The values with spin–orbit coupling rest on a further run, with no atom moved and the spins started along c. All the others leave it out.", "Plain r²SCAN's moments in the antiferromagnetic metals that we tested were about right where the measured ones are large, but 1 to 2 μB too high where those are about 2 μB or less. Plain r²SCAN also gives moments, small or large, to many metals that have no magnetic order."], "caution": "Some of these results are doubtful; see the notes after them.", "structure": {"cell": {"a": 4.383, "c": 3.436}, "sites": [["Pd", "2e", 0, 0.5, 0.5], ["Mn", "1a", 0, 0, 0], ["Sn", "1c", 0.5, 0.5, 0]], "relaxed_in": "r²SCAN", "starting_structure": "a calculated one from the Open Quantum Materials Database"}, "values": {"magnetic_order": "antiferromagnetic", "kind_of_order_is_decided_in_this_method": true, "net_moment_μB_per_formula_unit": 0.0, "site_moments_μB": {"Mn": [4.28, -4.28]}, "with_spin_orbit": {"sizes_of_spin_moments_μB": {"Mn": 4.28}}, "without_it_on_the_same_k_points": {"sizes_of_spin_moments_μB": {"Mn": 4.28}}, "list_of_orders": [{"order": "the ground state's order (spins opposed in all of the Mn–Mn pairs at 3.44 Å and none at 4.38 Å)", "energy_meV_per_magnetic_atom": -64}, {"order": "spins opposed in none of the Mn–Mn pairs at 3.44 Å and all at 4.38 Å", "energy_meV_per_magnetic_atom": -60}, {"order": "spins opposed in half of the Mn–Mn pairs at 3.44 Å and none at 4.38 Å", "energy_meV_per_magnetic_atom": -48}, {"order": "spins opposed in none of the Mn–Mn pairs at 3.44 Å and half at 4.38 Å", "energy_meV_per_magnetic_atom": -47}, {"order": "parallel spins", "energy_meV_per_magnetic_atom": 0}]}, "measured": ["Measured on Pd2MnSn (Fm-3m): saturation moment per atom 1.058 μB (saturation magnetisation).", "Measured on Pd2MnSn (Fm-3m): saturation moment per atom 1.05 μB (ground state)."], "ground_state": {"method": "r²SCAN", "program": "dft", "energy_above_hull_meV_per_atom": 49}, "notes_on_the_results": {"notes": ["By their coarse meshes of k-points, the list's energies can be several meV off.", "The crystal lies 49 meV per atom above another structure of this formula, a measured one (COD 1538726) in space group Fm-3m.", "Spins are opposed in all of the Mn–Mn pairs at 3.44 Å and in none at 4.38 Å. The spins form alternating (001) layers, 3.4 Å apart.", "This is the lowest state found from nine collinear starts. The list's distances and energies, per Mn, are from rougher runs with fewer k-points, on the structure relaxed from parallel spins. With the full k-points, and relaxed only where that promised a gain, this state lies 68 meV per Mn below parallel spins. Relaxing this order promised next to no gain, so its structure is the one to which the parallel start relaxed. The list leaves out further states, from −29 up."]}}